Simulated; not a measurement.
{"formula": "AmCu2", "space_group": "P6/mmm", "property": "orbital make-up of the electronic states", "method": {"name": "r²SCAN, with Löwdin's projections of the states", "program": "our DFT code", "known_error": "In our tests on 61 crystals, our DFT code and VASP agreed within 0.05 eV on a centre and 1 point on a share nine times in ten, but another choice of orbitals often changes a share by 10 to 60% of itself, and typically moves a centre by 0.1 eV, or by 0.3 for an early metal's d and 0.7 for a metal's p."}, "notes": ["Our DFT code projects the states on free atoms' orbitals, made orthogonal by Löwdin's method, and our own script averages over energy, so counts and shares are approximate.", "A shell's centre is the mean energy of the middle 80% of its filled states, over all its element's atoms, and its marks are the means around their 10% and 90% points. Its count includes its share of the bonds, so a formally empty shell has one too.", "Energies are from the Fermi level, and states are counted down to −12 eV, or −17 for Am 6d. A shell may have gaps between its marks, so its centre is a mean and needn't be a level. Weight in a distant band can pull a mark far out, and the centre too.", "In reality the 5f states of Am are much changed by spin–orbit coupling and by correlation, which are left out, so their figures are only a rough guide.", "Densities of states are of both spins, and are converged to about 5%, except beside narrow peaks and in dips. Those at the Fermi level are averaged over about 0.1 eV, so beside a steep edge they take in its tail.", "The rest of the states lies in shells that aren't named, such as most elements' outer s, or in no orbital, as between the atoms. Most metals' empty p shells aren't projected on, so their neighbours' counts and shares take in part of that weight.", "The d shell of Am is wide enough to take in part of the neighbours' states, so its weight in the filled states and at the Fermi level can be too high.", "The remaining notes are on the crystal's structure and ground state.", "Nearly all the compounds of Am from which the hull is built are copies of like elements' compounds, so a missing competing phase is likelier than usual.", "A partly filled 5f shell has several states in r²SCAN, and a calculation can end in one that is up to 0.1 eV per atom above the lowest, with another gap and another ranking of the magnetic orders. In our tests, r²SCAN's volumes for metals with moments on americium ran from 4 to 15% too large. In our tests against measurement, r²SCAN bound trivalent americium too weakly, by about 0.8 eV for each Am atom, and tetravalent by 0.4. So it can make americium divalent where it really isn't.", "The ground state's moments on americium are the spins alone, without the orbital moments that spin–orbit coupling brings. In trivalent americium, the usual kind, the orbital moment cancels the spin, so americium may really have no moment.", "DFT can miss strong correlation in the 5f bands of americium, so the real states at the Fermi level may be quite different.", "r²SCAN can give a metal moments that are too large, or that the real one lacks, and can choose the wrong order."], "caution": "The crystal's structure or ground state is in some doubt; see the notes after the results.", "structure": {"cell": {"a": 4.209, "c": 3.771}, "sites": [["Am", "1a", 0, 0, 0], ["Cu", "2d", "1/3", "2/3", 0.5]], "relaxed_in": "r²SCAN", "starting_structure": "a guess, made by putting other elements into another crystal's structure, with its cell estimated from like compounds, by learned potentials and a fit to DFT's volumes"}, "values": {"filled_shells": {"Am 6d": {"electrons_per_atom": 2.2, "centre_eV": -2.68, "lower_mark_eV": -4.9, "upper_mark_eV": -0.4}, "Am 5f": {"electrons_per_atom": 6.7, "centre_eV": -0.57, "lower_mark_eV": -1.0, "upper_mark_eV": -0.4}, "Cu 3d": {"electrons_per_atom": 9.7, "centre_eV": -3.14, "lower_mark_eV": -3.9, "upper_mark_eV": -2.3}}, "states_at_the_fermi_level_per_eV_per_atom": 0.6, "mean_states_per_eV_per_atom_in_ranges_from_the_fermi_level": {"−1.5 to 0 eV": 1.82, "−0.3 to 0 eV": 0.6, "0 to 0.3 eV": 0.65, "0 to 1.5 eV": 0.65}, "shares_at_the_fermi_level_percent": {"Am 6d": 41, "Am 5f": 29, "Cu 3d": 8, "the rest": 21}, "states_at_the_fermi_level_per_eV_per_atom_of_its_element": {"Am 6d": 0.75, "Am 5f": 0.53, "Cu 3d": 0.076}}, "ground_state": {"method": "r²SCAN", "program": "our DFT code", "energy_above_hull_meV_per_atom": 27, "magnetic_order": "antiferromagnetic"}, "notes_on_the_results": {"notes": ["Within 1.5 eV of the Fermi level the density of states, per eV and atom and averaged over about 0.1 eV, is highest (6.42) at −0.55 eV. It stays above half of that from −0.72 to −0.38 eV. Within 1.5 eV of the Fermi level it is lowest (0.37) at +0.55 eV.", "The remaining notes are on the crystal's structure and ground state.", "The crystal lies 27 meV per atom above another structure of this formula, one built by analogy with a form of YbCu₂, in space group P6_3/mmc.", "Spin–orbit coupling takes the ground state's density of states at the Fermi level from 0.60 to 0.93 per eV per atom. So large a change may come from a sharp peak, and is then unreliable."]}, "run_times": {"this_property": ["Our DFT code, r²SCAN single point with density of states (12 atoms, 245 k-points, 1,296-point k-mesh for the density of states, spin-polarised): 2.5 min on 16 vCPUs (Intel Xeon)."]}}